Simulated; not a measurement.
{"formula": "Ni5IrGe2", "space_group": "Pbam", "property": "relaxed structure and formation energy", "method": {"name": "r²SCAN", "program": "dft", "known_error": "On magnetic metals in our tests, it missed measured formation enthalpies by 0.08 eV per atom and volumes by 2% on average. Its competing phases and elements may have used any of our builds. Put on one zero, their energies agreed within 0.13 meV per atom in nine of ten, but about one magnetic run in fifty ended in another state."}, "notes": ["A learned potential took the relaxation's first steps, and DFT finished it. No distortion of lower symmetry was looked for, except any that an order of spins or orbitals brings, so the crystal may be unstable against one.", "The values with spin–orbit coupling rest on a further run, with no atom moved and the spins started along c. All the others leave it out.", "The hull is built from a list of measured and predicted phases of these elements, in the same method. Most of those were relaxed by a learned potential and then loosely by DFT, which in a few left the potential's cell as it was.", "In our tests the cohesive energies of 22 transition metals missed by 0.4 eV per atom on average, and a compound carries its elements' errors in proportion.", "The states at the Fermi level are averaged over about 0.1 eV.", "A label such as Ni1 counts that element's sites, in the structure's order.", "The formation energy is relative to ferromagnetic fcc Ni, fcc Ir and diamond Ge.", "Our list of phases has no other structure of this formula, so none was compared."], "caution": "Some of these results are doubtful; see the notes after them.", "values": {"formation_energy_eV_per_atom": -0.207, "energy_above_hull_meV_per_atom": 25, "cohesive_energy_eV_per_atom": 4.97, "band_gap_eV": 0.0, "states_at_fermi_level_per_eV_per_atom": 0.56, "unenhanced_sommerfeld_coefficient_mJ_per_K2_per_mol_of_atoms": 1.32, "density_g_per_cm3": 11.21, "volume_Å3_per_atom": 11.68, "magnetic_order": "ferromagnetic", "kind_of_order_is_decided_in_this_method": true, "net_moment_μB_per_formula_unit": 1.22, "formation_energy_with_spin_orbit_eV_per_atom": -0.205, "band_gap_with_spin_orbit_eV": 0.0, "states_at_fermi_level_with_spin_orbit_per_eV_per_atom": 0.57, "dimensions_of_bonding": 3, "is_polar": false, "nearest_neighbours_Å": {"Ni–Ge": 2.48, "Ni–Ni": 2.49, "Ir–Ge": 2.55}, "neighbours": {"Ni1": "6 Ni (2 at 2.52 and 4 at 2.54 Å), 4 Ge at 2.55 Å and 2 Ir at 2.56 Å [cuboctahedron]", "Ni2": "4 Ge (2 at 2.48 and 2 at 2.59 Å), 7 Ni at 2.49 to 2.56 Å and 1 Ir at 2.58 Å [cuboctahedron]", "Ni3": "4 Ge at 2.48 to 2.64 Å, 6 Ni (2 at 2.49, 2 at 2.53 and 2 at 2.54 Å) and 2 Ir at 2.61 Å [cuboctahedron]", "Ir": "4 Ge at 2.55 Å and 8 Ni (2 at 2.56, 2 at 2.58 and 4 at 2.61 Å) [cuboctahedron]", "Ge": "10 Ni at 2.48 to 2.64 Å and 2 Ir at 2.55 Å [cuboctahedron]"}, "shortest_distances_of_other_pairs_Å": {"Ir–Ir": 3.57, "Ge–Ge": 3.57}, "lowest_mixture_of_other_formulas": [{"formula": "Ni3Ge", "space_group": "Pm-3m", "share_of_atoms": 0.833, "formation_energy_eV_per_atom": -0.244, "structure_is_from": "the Materials Project"}, {"formula": "IrGe", "space_group": "Pnma", "share_of_atoms": 0.083, "formation_energy_eV_per_atom": -0.335, "structure_is_from": "the Materials Project"}, {"formula": "Ir", "share_of_atoms": 0.083}], "energy_above_that_mixture_meV_per_atom": 25}, "structure": {"cell": {"a": 5.128, "b": 10.201, "c": 3.572}, "sites": [["Ni", "2a", 0, 0, 0], ["Ni", "4g", 0.0131, 0.247, 0], ["Ni", "4h", 0.236, 0.8691, 0.5], ["Ir", "2c", 0, 0.5, 0], ["Ge", "4h", 0.2487, 0.1265, 0.5]], "relaxed_in": "r²SCAN", "before_relaxation": {"source": "a calculated one from the Alexandria database", "space_group": "Pbam", "cell": {"a": 5.185, "b": 10.317, "c": 3.609}, "sites": [["Ni", "2a", 0, 0, 0], ["Ni", "4g", 0.0092, 0.2473, 0], ["Ni", "4h", 0.2395, 0.8698, 0.5], ["Ir", "2c", 0, 0.5, 0], ["Ge", "4h", 0.2463, 0.1268, 0.5]]}}, "notes_on_the_results": {"notes": ["The relaxed crystal is itself among the listed phases, one from Alexandria.", "DFT often gives a metal weak moments that the real one lacks, so this one's may not be real."]}, "run_times": {"relaxation_and_ground_state": ["The learned potential PET-OMat, first guess at the structure, which DFT may not use (16 atoms): 9 s on 4 vCPUs (AMD EPYC).", "r²SCAN single point, 2 runs (16 atoms): 17 s (180 k-points, light settings) and 34 s (60 k-points, spin-polarised) on 4 vCPUs.", "r²SCAN single point, 9 runs (16 atoms): from 13 s (180 k-points, spin-polarised, light settings) to 37 s (480 k-points, spin-polarised) on 16 vCPUs, summing to 2.9 min.", "r²SCAN relaxation, 2 runs (16 atoms, 5 steps): 24 s (216 k-points, spin-polarised) and 24 s (480 k-points) on 16 vCPUs (AMD EPYC).", "r²SCAN single point with band energies (16 atoms, 480 k-points, bands at 228 k-points, spin-polarised): 56 s on 16 vCPUs (AMD EPYC).", "r²SCAN single point with density of states (16 atoms, 96 k-points, 768-point k-mesh for the density of states, spin-polarised): 44 s on 16 vCPUs (Intel Xeon).", "r²SCAN+SOC single point with density of states (16 atoms, 96 k-points, 768-point k-mesh for the density of states): 90 s on 16 vCPUs (AMD EPYC).", "Together these used 1.9 vCPU-hours."]}}